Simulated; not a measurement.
{"formula": "VOI", "space_group": "Pmmn", "property": "electric field gradients and quadrupole couplings", "method": {"name": "r²SCAN+U+rVV10 (U = 1 eV on V)", "program": "dft", "known_error": "In our tests on 74 crystals, none a known magnet or with a U, 83 quadrupole couplings lay typically 10% from the measured ones, but small ones can be far off, and in four salts with nearly degenerate d orbitals Fe's Mössbauer splittings were mostly 1.6 to 3 times too large."}, "notes": ["The gradients are for atoms at rest. Vzz is the tensor's principal value of largest size. A coupling is the size of eQVzz/h, for the isotope's tabulated quadrupole moment Q (Stone, IAEA, INDC(NDS)-0833, 2021).", "Spin–orbit coupling is left out, which can move the gradients at and beside I. In our tests it moved some heavy elements' by next to nothing, and Bi's in Bi₂Se₃ by over half.", "The gradients are those of the magnetic state, whose order, uneven filling of the orbitals or slight distortion can give a site a gradient or an asymmetry that the structure's symmetry forbids. Where it makes a site's atoms differ, the largest is given. An NQR line leaves out the hyperfine field of that order, which would split it.", "The remaining notes are on the crystal's structure and ground state.", "In our tests on oxides, the gap in r²SCAN with a U missed measured ones by 0.5 eV on average, and was about as often too wide as too narrow.", "r²SCAN+U+rVV10 can choose the wrong magnetic order, or give one to a crystal that really has none."], "caution": "The crystal's structure or ground state is in some doubt; see the notes after the results.", "structure": {"origin_choice": 2, "cell": {"a": 3.594, "b": 3.81, "c": 9.055}, "sites": [["V", "2a", 0.25, 0.25, 0.0931], ["O", "2b", 0.25, 0.75, 0.0355], ["I", "2b", 0.25, 0.75, 0.6797]], "relaxed_in": "r²SCAN+U+rVV10 (U = 1 eV on V)", "starting_structure": "a calculated one from the Open Quantum Materials Database"}, "values": {"sites": {"V": {"Vzz_1e21_V_per_m2": 6.0, "asymmetry": 0.65, "isotope": "51V", "quadrupole_coupling_size_MHz": 7.55, "highest_NQR_line_MHz": 1.55}, "O": {"Vzz_1e21_V_per_m2": 1.59, "asymmetry": 0.59, "isotope": "17O", "quadrupole_coupling_size_MHz": 0.985, "highest_NQR_line_MHz": 0.279}, "I": {"Vzz_1e21_V_per_m2": -21.3, "asymmetry": 0.22, "Vzz_axis": "along b", "isotope": "127I", "quadrupole_coupling_size_MHz": 355, "highest_NQR_line_MHz": 105}}}, "ground_state": {"method": "r²SCAN+U+rVV10", "program": "dft", "energy_above_hull_meV_per_atom": 72, "magnetic_order": "antiferromagnetic"}, "notes_on_the_results": {"notes": ["By Löwdin's projections, I's p orbital along the axis of Vzz holds 1.88 electrons, and the two across it 1.72 each on average. These counts move charge from anions to cations, so they compare only between sites with like neighbours, and to about 0.03 electron. In our tests an imbalance of under 0.2 electron followed the gradient poorly.", "The remaining notes are on the crystal's structure and ground state.", "The electrons with a U may settle in several states, and this is the lowest that a search found in this cell."]}, "run_times": {"this_property": ["r²SCAN+U+rVV10 single point with electric field gradients (12 atoms, 168 k-points, spin-polarised): 20 s on 16 vCPUs (Intel Xeon).", "r²SCAN+U+rVV10 single point (12 atoms, 168 k-points, spin-polarised): 28 s on 16 vCPUs (Intel Xeon).", "Together these used 13 vCPU-minutes."]}}